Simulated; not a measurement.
{"formula": "Cu2Ag7", "space_group": "C2/m", "property": "orbital make-up of the electronic states", "method": {"name": "r²SCAN, with Löwdin's projections of the states", "program": "our DFT code", "known_error": "In our tests on 61 crystals, our DFT code and VASP agreed within 0.05 eV on a centre and 1 point on a share nine times in ten, but another choice of orbitals often changes a share by 10 to 60% of itself, and typically moves a centre by 0.1 eV, or by 0.3 for an early metal's d and 0.7 for a metal's p."}, "notes": ["Our DFT code projects the states on free atoms' orbitals, made orthogonal by Löwdin's method, and our own script averages over energy, so counts and shares are approximate.", "A shell's centre is the mean energy of the middle 80% of its filled states, over all its element's atoms, and its marks are the means around their 10% and 90% points. Its count includes its share of the bonds, so a formally empty shell has one too.", "Energies are from the Fermi level, and states are counted down to −12 eV. A shell may have gaps between its marks, so its centre is a mean and needn't be a level. Weight in a distant band can pull a mark far out, and the centre too.", "Densities of states are of both spins, and are converged to about 5%, except beside narrow peaks and in dips. Those at the Fermi level are averaged over about 0.1 eV, so beside a steep edge they take in its tail."], "caution": "Some of these results are doubtful; see the notes after them.", "structure": {"cell": {"a": 9.6, "b": 2.879, "c": 11.402, "beta": 113.9}, "sites": [["Cu", "4i", 0.3123, 0, 0.4475], ["Ag", "2a", 0, 0, 0], ["Ag", "4i", 0.0104, 0, 0.6395], ["Ag", "4i", 0.3293, 0, 0.1197], ["Ag", "4i", 0.3423, 0, 0.7622]], "relaxed_in": "r²SCAN", "starting_structure": "a calculated one from the Open Quantum Materials Database"}, "values": {"filled_shells": {"Cu 3d": {"electrons_per_atom": 9.8, "centre_eV": -2.58, "lower_mark_eV": -4.2, "upper_mark_eV": -1.9}, "Ag 4d": {"electrons_per_atom": 9.9, "centre_eV": -4.84, "lower_mark_eV": -6.2, "upper_mark_eV": -3.4}}, "states_at_the_fermi_level_per_eV_per_atom": 0.26, "mean_states_per_eV_per_atom_in_ranges_from_the_fermi_level": {"−1.5 to 0 eV": 0.26, "−0.3 to 0 eV": 0.28, "0 to 0.3 eV": 0.26, "0 to 1.5 eV": 0.26}, "shares_at_the_fermi_level_percent": {"Ag 4d": 12, "Cu 3d": 7, "the rest": 81}, "states_at_the_fermi_level_per_eV_per_atom_of_its_element": {"Cu 3d": 0.087, "Ag 4d": 0.039}}, "ground_state": {"method": "r²SCAN", "program": "our DFT code", "energy_above_hull_meV_per_atom": 52, "magnetic_order": "none"}, "notes_on_the_results": {"notes": ["Within 1.5 eV of the Fermi level the density of states, per eV and atom and averaged over about 0.1 eV, is highest (0.30) at the lower end of that range. Within 1.5 eV of the Fermi level it is lowest (0.24) at −0.55 eV.", "The rest of the states lies in shells that aren't named, such as most elements' outer s, or in no orbital, as between the atoms. At the Fermi level it is so large that the named shells are a poor description. Most metals' empty p shells aren't projected on, so their neighbours' counts and shares take in part of that weight.", "The remaining notes are on the crystal's structure and ground state.", "Another structure of this formula, one from OQMD in space group I4/mmm, lies 16 meV per atom below the crystal."]}, "run_times": {"this_property": ["Our DFT code, r²SCAN single point with density of states (9 atoms, 13×13×13 k-mesh, 24×24×24 k-mesh for the density of states): 6.2 min on 16 vCPUs (Intel Xeon)."]}}